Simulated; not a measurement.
{"formula": "GaCrSe3", "space_group": "Cmc2_1", "property": "lattice thermal conductivity", "of": {"temperature_K": 600}, "method": {"name": "the phonons' Boltzmann equation with three-phonon, four-phonon and isotope scattering but none by spins, and wave-like tunnelling between branches, on forces from r²SCAN+rVV10", "program": "The DFT code, phono3py 4.13 and FourPhonon 1.3, with our own scripts for the force constants", "known_error": "In our test of r²SCAN+rVV10 near 300 K on 14 crystals of layers or chains, and none of molecules, it was typically a factor of 1.4 from the measured value, and mostly too high. None of those was a metal or a magnet, or held hydrogen."}, "notes": ["The crystal is taken as perfectly ordered, and any mixing of its elements on one kind of site, as in a solid solution, would usually lower the conductivity, and greatly if their masses differ widely.", "The conductivity is a mean over directions, for the perfect lattice as it is at 0 K, whether or not that survives to this temperature.", "The force constants were fitted to the forces in 70 randomly displaced supercells, with Born charges found by perturbation theory with PBEsol+U, on the crystal as relaxed in that, with a U of 2.8 eV on Cr.", "Across weak bonds the value is the least sure: in three layered crystals, other random supercells moved it by 11 to 24%, and the ratio of the best direction to the worst by up to 37%.", "The strongest bonds set the cubic forces' share, which says little of a loosely held atom.", "The carriers' medians are weighted by the heat that each mode carries, and that of the free path needn't be the product of the other two. These medians follow whichever modes still carry the heat, so more scattering can raise them.", "The carriers' speed along a direction is only its part that way, and the figures that name no direction are of the mean.", "Branches are counted from the lowest at each wavevector.", "The phonons' mesh has 918 wavevectors, and a listed mode's share of the heat is that of all its equivalent wavevectors together. The modes nearest Γ also stand for the longer waves that the mesh misses, so their shares, and those of the lowest frequencies, depend on the mesh.", "Tunnelling between branches is in the conductivity, and is left out of the shares of the heat and of the medians.", "The grains' walls are taken to scatter every phonon. The values by axis within one grain include tunnelling.", "An element's sites are numbered in the order in which the structure lists them.", "The heat capacity and the diffusivity too are the vibrations' alone.", "Wavevectors q are in the reciprocal axes of the conventional cell. After ≡ comes the shortest equivalent one.", "The remaining notes are on the crystal's structure and ground state.", "Without a U, the gap in r²SCAN+rVV10 of a compound with moments on an open d shell can be several times too narrow.", "r²SCAN+rVV10 can choose the wrong magnetic order, or give one to a crystal that really has none."], "caution": "The crystal's structure or ground state is in some doubt; see the notes after the results.", "structure": {"cell": {"a": 3.768, "b": 19.269, "c": 6.153}, "sites": [["Ga", "4a", 0, 0.1202, 0], ["Cr", "4a", 0, 0.3289, 0.0662], ["Se", "4a", 0, 0.1071, 0.3806], ["Se", "4a", 0, 0.2279, 0.7922], ["Se", "4a", 0, 0.4343, 0.3252]], "relaxed_in": "r²SCAN+rVV10", "starting_structure": "a calculated one from the Alexandria database"}, "values": {"conductivity_W_per_m_K": 5.1, "conductivity_by_axis_W_per_m_K": {"a": 8.6, "b": 0.72, "c": 6.1}, "isotopically_pure_conductivity_W_per_m_K": 5.2, "conductivity_in_100_nm_grains_W_per_m_K": 3.3, "conductivity_by_axis_within_one_100_nm_grain_W_per_m_K": {"a": 5.9, "b": 0.36, "c": 3.7}, "frequency_below_which_heat_is_carried_in_100_nm_grains_cm-1": {"50%": 63, "90%": 111}, "percent_of_heat_by_the_lowest_three_branches_in_100_nm_grains": 58, "lattice_thermal_diffusivity_mm2_per_s": 2.8, "isochoric_heat_capacity_MJ_per_m3_K": 1.82, "heat_carriers": {"median_free_path_nm": 42, "median_speed_km_per_s": 2.2, "median_lifetime_ps": 17, "percent_of_heat_capacity_that_carries_half_the_heat": 1.4}, "heat_carriers_along_the_best_direction": {"median_speed_km_per_s": 1.8, "median_lifetime_ps": 13, "percent_of_heat_capacity_that_carries_half_the_heat": 1.5}, "heat_carriers_along_the_worst_direction": {"median_speed_km_per_s": 1.3, "median_lifetime_ps": 55, "percent_of_heat_capacity_that_carries_half_the_heat": 0.06}, "frequency_below_which_heat_is_carried_cm-1": {"50%": 47, "90%": 103}, "percent_of_heat_by_frequency_cm-1": {"0 to 40": 43, "40 to 60": 20, "60 to 80": 14, "80 to 100": 11, "100 to 120": 8, "over 120": 5}, "percent_of_heat_by_branch": {"1": 18, "2": 25, "3": 26, "4": 5, "5": 5, "6": 6, "7 to 30": 14}, "modes_that_carry_the_most_heat": [{"branch": 3, "at": "q = (0, 1/3, 1/9)", "equivalent_wavevectors": 4, "frequency_cm-1": 30, "speed_km_per_s": 4.6, "lifetime_ps": 42, "percent_of_heat": 2.5}, {"branch": 3, "at": "q = (1/17, 1/3, 1/9)", "equivalent_wavevectors": 8, "frequency_cm-1": 38, "speed_km_per_s": 4.3, "lifetime_ps": 28, "percent_of_heat": 2.4}, {"branch": 3, "at": "q = (1/17, 0, 0)", "equivalent_wavevectors": 2, "frequency_cm-1": 24, "speed_km_per_s": 4.5, "lifetime_ps": 78, "percent_of_heat": 2.2}, {"branch": 3, "at": "q = (0, 0, 1/9)", "equivalent_wavevectors": 2, "frequency_cm-1": 30, "speed_km_per_s": 4.8, "lifetime_ps": 52, "percent_of_heat": 2.1}, {"branch": 2, "at": "q = (1/17, 1/3, 1/9)", "equivalent_wavevectors": 8, "frequency_cm-1": 24, "speed_km_per_s": 2.6, "lifetime_ps": 58, "percent_of_heat": 1.9}, {"branch": 3, "at": "q = (1/17, 0, 1/9)", "equivalent_wavevectors": 4, "frequency_cm-1": 38, "speed_km_per_s": 4.5, "lifetime_ps": 33, "percent_of_heat": 1.8}, {"branch": 2, "at": "q = (1/17, 0, 1/9)", "equivalent_wavevectors": 4, "frequency_cm-1": 23, "speed_km_per_s": 2.8, "lifetime_ps": 84, "percent_of_heat": 1.8}, {"branch": 3, "at": "q = (1/17, 1/3, 0)", "equivalent_wavevectors": 4, "frequency_cm-1": 27, "speed_km_per_s": 4.0, "lifetime_ps": 42, "percent_of_heat": 1.8}], "heat_capacity_weighted_anharmonic_linewidth_percent_of_frequency": 1.5, "cubic_forces_at_classical_thermal_displacements_percent_of_harmonic": 23, "four_phonon_percent_of_heat_carrying_phonons_scattering": 10, "tunnelling_percent_of_conductivity": 2}, "ground_state": {"method": "r²SCAN+rVV10", "program": "dft", "energy_above_hull_meV_per_atom": 8, "magnetic_order": "antiferromagnetic"}, "notes_on_the_results": {"notes": ["The forces are those of the antiferromagnetic state that was calculated, at 0 K. Its spins then have less symmetry than the crystal, so the fit averages the force constants over their domains, and misses the harmonic forces by 1.0%. Heat that the spins carry is left out, and so is their scattering of phonons. That scattering would lower the lattice's part, above all where the spins are disordered. In our test at 300 K, MnF₂, MnO and MnTe, and NiO and Fe₂O₃ with a U, came out at 0.7 to 1.4 times their measured conductivities, but Cr₂O₃ at 3.4 times.", "The conductivity would be 12% higher without four-phonon scattering, and 5% lower in the relaxation-time approximation.", "Our own correction for the longest sound waves, which phono3py's mesh samples poorly, gives 10% of the conductivity.", "By the fitted force constants, the lowest optical mode at Γ is 51 cm⁻¹, moving the atoms mostly along a, with 56% of its kinetic energy on Se (37% on Se3 and 14% on Se1) and 36% on Ga; and the lowest mode of the waves that double the cell, at the zone-boundary point q = (1, 0, 0) ≡ (0, 1, 0), is 13 cm⁻¹, moving the atoms mostly along c, with 65% of its kinetic energy on Se (23% on Se2 and 22% on Se1), 20% on Ga and 15% on Cr. Under 40 cm⁻¹ the fit can be off by tens of cm⁻¹, and can hide a weak instability. A mode can be low because its atoms are heavy, so these shares needn't show which atom is held most loosely.", "A separate calculation of its harmonic spectrum, by frozen waves, found no imaginary mode at its own wavevectors.", "The remaining notes are on the crystal's structure and ground state.", "The crystal lies 8 meV per atom above another structure of this formula, a measured one (COD 1540345) in space group Pnma.", "In its magnetic order, a distortion shifts atoms by up to 0.01 Å, which is averaged out in the structure that is given."]}, "run_times": {"this_property": ["Drawing of randomly displaced supercells: 1 s on 4 vCPUs (AMD EPYC).", "r²SCAN+rVV10 single point, 74 runs (spin-polarised): from 42 s (60 atoms, 2×2×2 k-mesh) to 6.2 min (100 atoms, 12 k-points) on 16 vCPUs, summing to 2.1 h.", "PBEsol+U single point (20 atoms, 20 k-points, spin-polarised): 25 s on 4 vCPUs (Intel Xeon).", "PBEsol+U single point (20 atoms, 80 k-points, spin-polarised): 18 s on 16 vCPUs (Intel Xeon).", "PBEsol+U relaxation, 2 runs (20 atoms, spin-polarised): 47 s (80 k-points, 2 steps) and 94 s (60 k-points, 9 steps) on 16 vCPUs (Intel Xeon).", "PBEsol+U single point with band energies, 2 runs (20 atoms, 80 k-points, spin-polarised): 39 s (bands at 14 k-points) and 1.9 min (bands at 89 k-points) on 16 vCPUs (Intel Xeon).", "PBEsol+U DFPT permittivity and Born charges with their ground state (20 atoms, 81 k-points, further k-points of its own for the field's response, spin-polarised): 5.1 min on 16 vCPUs (Intel Xeon).", "phono3py and FourPhonon, phonon Boltzmann transport with three-phonon scattering and randomly sampled four-phonon processes, after a fit of force constants to given forces (10 atoms, 918 three-phonon q-points): 4.1 min on 16 vCPUs (Intel Xeon).", "Together these used 38 vCPU-hours."]}}